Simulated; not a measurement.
{"formula": "CeCu4Al", "space_group": "Cmmm", "property": "plasma frequency and Fermi velocity", "method": {"name": "r²SCAN", "program": "The DFT code and BoltzTraP2 26.3.1", "known_error": "In our tests on 28 metals, its plasma frequencies missed the measured ones by 13% in the median and were mostly too high, most of all in the magnets Fe and FeSn, at 1.7 and 2.6 times the measured."}, "notes": ["BoltzTraP2 interpolated the bands from 2471 irreducible k-points. The sums over the Fermi surface are at 300 K, without spin–orbit coupling. The plasma frequency is Drude's, unscreened. All electrons are taken to have one mean free path λ, which isn't calculated. Correlations that make electrons heavier are left out.", "These are the figures of the magnetic order that is given, and can change much with that order.", "Where Ce's 4f states lie at the Fermi level, their correlation can make the real velocity and plasma frequency far lower.", "The remaining notes are on the crystal's structure and ground state.", "r²SCAN leaves the 4f electron of trivalent Ce at the Fermi level, which can make an insulator a metal. A partly filled 4f shell has several states in r²SCAN, and a calculation can end in one that is up to 0.1 eV per atom above the lowest.", "r²SCAN can give a metal moments that are too large, or that the real one lacks, and can choose the wrong order."], "values": {"plasma_frequency_eV": 3.81, "rms_fermi_velocity_1e5_m_per_s": 3.67, "resistivity_times_mean_free_path_1e-16_ohm_m2": 13.9, "lowest_plasma_frequency_eV": 3.36, "highest_plasma_frequency_eV": 4.1, "resistivity_times_mean_free_path_along_best_axis_1e-16_ohm_m2": 12.7, "resistivity_times_mean_free_path_along_worst_axis_1e-16_ohm_m2": 16.4}, "structure": {"cell": {"a": 5.17, "b": 8.787, "c": 4.161}, "sites": [["Ce", "2a", 0, 0, 0], ["Cu", "4f", 0.25, 0.25, 0.5], ["Cu", "4i", 0, 0.3326, 0], ["Al", "2c", 0.5, 0, 0.5]], "relaxed_in": "r²SCAN", "starting_structure": "a calculated one from the Materials Project"}, "ground_state": {"method": "r²SCAN", "program": "dft", "energy_above_hull_meV_per_atom": 0, "magnetic_order": "antiferromagnetic"}, "notes_on_the_results": {"notes": ["The plasma frequency is 4.10 eV along c, 3.92 along b and 3.36 along a, with a root mean square of 3.81. On their own k-mesh, these sums have 0.65 states per eV and atom at the Fermi level.", "The resistivity times λ is 12.7 × 10⁻¹⁶ Ω m² along c, 13.1 along b and 16.4 along a, with a harmonic mean of 13.9."]}, "run_times": {"this_property": ["r²SCAN single point with band energies, 15 runs (12 atoms, 500 k-points, spin-polarised): from 61 s (bands at 114 k-points) to 1.9 min (bands at 353 k-points) on 16 vCPUs (Intel Xeon), summing to 21 min.", "BoltzTraP2, band interpolation and Boltzmann transport, 4 runs (12 atoms): from 6 s (14 bands, 114 irreducible k-points) to 33 s (16 bands, 2,471 irreducible k-points) on 4 vCPUs (Intel Xeon), summing to 55 s.", "Together these used 5.8 vCPU-hours."]}}